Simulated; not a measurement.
{"material": "amorphous Al₇₀Si₃₀ oxynitride with 17% N", "family": "silicate glasses and oxynitrides", "design": {"base": "Al", "second": "Si", "second_percent": 30, "third": null, "third_percent": 0, "fourth": null, "fourth_percent": 0, "nitrogen": 17}, "nominal_atomic_percent": {"Al": 27.77, "N": 10.26, "O": 50.07, "Si": 11.9}, "method": "The learned potential PET-MAD-S 1.6 cooled 6 melts of about 101 atoms (starting temperature 3600 to 4400 K) at 80 to 96 K/ps, with its pressure corrected to DFT's, to 45% of their starting temperature, and then to 300 K in a few ps. r²SCAN+rVV10 then relaxed each glass's atoms and volume at 0 K. Springs kept the hot anions from pairing. So fast a quench leaves more disorder than a real glass has, and the composition may really crystallise or unmix. VASP then calculated the cells in r²SCAN+rVV10 at one k-point, without spin. A cell counts as relaxed if no force is over 0.15 eV/Å. A learned potential proposes how the ions follow a strain or a field, and directions in which it slides are pinned. That can leave one cell's modulus a fifth too high. The moduli are Voigt's averages, an upper bound. Neighbours are counted within 1.32 times the cation's usual distance to its three nearest anions, and their means are over the cations. The mean bond length averages each kind of bond's median. The formation energy is from the elements' crystals and molecules, whose runs had their own cutoff and k-meshes, with no correction. The electrons' responses are plain r²SCAN's. The spectrum is of independent electrons on a finer mesh, with the empty bands raised by HSE06's shift. Tauc's line is fitted where α is 30,000 to 200,000 per cm, and no gap is given where it ends well below the cells' lowest transitions. The index is at 633 nm, from ε∞ in a finite field, with that spectrum's dispersion.", "check_against_measurements": {"summary": "Against measurements on dense films and bulk glasses of oxides and oxynitrides, this method's mean error, and its root-mean-square error in a change, were: density 1% low and 5% (45 cases); Young's modulus 18% low and 21% (29 cases); index 1% high and 3% (34 cases); dielectric constant κ 3% low and 37% (76 cases); Tauc gap 13% low and 23% (31 cases, and 1 with no value). Over amorphous materials of all sorts, they were 1% high and 2% for 50 bond lengths, and 1% high and 13% for 53 coordination numbers. No formation energy or thermal conductivity was compared.", "properties": {"density": {"bar": "met", "least_change_taken_as_resolved": "12%"}, "Young's modulus": {"bar": "missed, with an error in a change of 21% (23% among films), against a bar of 11% and 64% for predicting no change", "least_change_taken_as_resolved": "26%"}, "refractive index": {"bar": "missed, with an error in a change of 4.1% among films, against a bar of 3.5% and 19% for predicting no change", "least_change_taken_as_resolved": "7%"}, "dielectric constant κ": {"bar": "missed, with an error in a change of 37% (45% among films), against a bar of 15% and 90% for predicting no change", "least_change_taken_as_resolved": "45%"}, "Tauc gap": {"bar": "missed, with an error in a change of 23%, against a bar of 9% and 39% for predicting no change", "least_change_taken_as_resolved": "26%"}, "mean bond length": {"bar": "missed, with an error in a change of 2.7% among films, against a bar of 2% and 22% for predicting no change", "least_change_taken_as_resolved": "4%"}, "mean coordination number": {"bar": "missed, with an error in a change of 13% (15% among films), against a bar of 10% and 69% for predicting no change", "least_change_taken_as_resolved": "17%"}}}, "density_g_per_cm3": {"mean": 2.972, "standard_error": 0.044, "cells": 6}, "youngs_modulus_gpa": {"mean": 145.296, "standard_error": 4.848, "cells": 6}, "refractive_index": {"mean": 1.712, "standard_error": 0.01, "cells": 4}, "static_dielectric_constant": {"mean": 8.843, "standard_error": 0.906, "cells": 4}, "tauc_gap_ev": {"mean": 5.375, "standard_error": 0.104, "cells": 4}, "mean_coordination": {"mean": 4.35, "standard_error": 0.048, "cells": 6}, "mean_bond_length_angstrom": {"mean": 1.781, "standard_error": 0.003, "cells": 6}, "formation_energy_ev_per_atom": {"mean": -2.752, "standard_error": 0.009, "cells": 6}, "reuss_lower_bound_on_youngs_modulus_gpa": 127.622, "neighbours": {"Al": {"N": {"number": 0.899, "median_distance_angstrom": 1.905}, "O": {"number": 3.589, "median_distance_angstrom": 1.812}}, "N": {"Al": {"number": 2.435, "median_distance_angstrom": 1.905}, "Si": {"number": 1.21, "median_distance_angstrom": 1.709}}, "O": {"Al": {"number": 1.99, "median_distance_angstrom": 1.812}, "Si": {"number": 0.71, "median_distance_angstrom": 1.634}}, "Si": {"N": {"number": 1.042, "median_distance_angstrom": 1.709}, "O": {"number": 2.986, "median_distance_angstrom": 1.634}}}, "spectrum": {"note": "Near and below the gap it includes the defect states that so fast a quench leaves.", "photon_energy_ev": [4.4, 4.9, 5.4, 5.9, 6.4, 6.9, 7.4, 7.9, 8.4], "epsilon_2": [0.0, 0.008, 0.025, 0.092, 0.22, 0.388, 0.622, 0.882, 1.181]}, "notes_on_the_results": {"remarks": ["HSE06's highest filled and lowest empty levels at Γ, which may be a defect's, lie 4.65, 4.93, 4.18, 5.14 eV apart in the cells. It puts the six levels on each side of the gap 1.03 eV further apart, on average, than r²SCAN does.", "Tauc's line is fitted to the cells' mean r²SCAN spectrum of independent electrons, raised by that much, where α is 30,000 to 200,000 cm⁻¹. α first reaches 10,000 cm⁻¹ at 5.70 eV and 100,000 cm⁻¹ at 7.30 eV.", "The cells' own indices are 1.689, 1.732, 1.701, 1.726, and those cells' mean density is 3.013 g/cm³."]}, "run_times": ["melt and quench on the learned potential PET-MAD-S 1.6 (with VASP's single points, to correct its pressure), 6 runs (98 to 103 atoms): 7,932 to 13,055 s each on 4 vCPUs (AMD EPYC).", "r²SCAN+rVV10 relaxation in VASP, 6 runs (98 to 103 atoms): 253 to 696 s each on 16 vCPUs (AMD EPYC).", "r²SCAN response to a field in VASP, 4 runs (101 to 103 atoms): 329 to 903 s each on 16 vCPUs (AMD EPYC, Intel Xeon).", "r²SCAN+rVV10 force constants in VASP, 4 runs (101 to 103 atoms): 444 to 699 s each on 16 vCPUs (AMD EPYC, Intel Xeon).", "r²SCAN+rVV10 elastic constants in VASP, 6 runs (98 to 103 atoms): 463 to 1,087 s each on 16 vCPUs (AMD EPYC, Intel Xeon).", "HSE06 levels in VASP, 4 runs (101 to 103 atoms): 76 to 168 s each on 16 vCPUs (AMD EPYC, Intel Xeon).", "r²SCAN optical spectrum in VASP, 4 runs (101 to 103 atoms): 399 to 742 s each on 16 vCPUs (AMD EPYC)."]}